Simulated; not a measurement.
{"material": "amorphous SiO₂/largely crystalline HfO₂ with an oxide layer of 50% Ce and 50% In", "family": "dipole layers between amorphous silica and largely crystalline hafnia", "design": {"dopant": "Ce", "codopant": "In", "share": 50}, "added_cations_1e14_per_cm2": {"Ce": 3.63, "In": 3.63}, "method": "Learned potentials made this structure. NEP89 quenched the two films, and PET-MAD relaxed them, and then, with every mass set to 25 u, melted the middle of the stack at 5000 K, held it at 3200 K for 4.5 ps, cooled it to 1400 K in 9 ps and then to 100 K, and relaxed it. r²SCAN at 500 eV (PAW, Γ point, dipole correction) then relaxed it for up to 12 steps, towards 0.12 eV/Å. Atoms tagged 0 stayed where the potentials put them, and those tagged 2 moved as one body. The undoped stacks' and crystalline oxides' values were calculated beforehand in the DFT code, with the same PAW files. A threshold shift is the vacuum step of a blank, which is the same stack with a layer of HfO₂, less this stack's.", "check_against_measurements": "This method missed its check: for six elements, differences between mean shifts were 0.32 V off, where 0.25 was allowed and predicting no change gives 0.44. That supports a large change's direction, and not its size. The other quantities are unchecked. No measured shift was compared for Ce. No measured shift was compared for In.", "limits": "There is no silicon channel, gate metal or fixed charge, and the layer was put at the interface by hand. The potentials have no explicit long-range electrostatics. PET-MAD's energies favour large dipoles more than r²SCAN's do, so it probably exaggerates differences between layers. The slab's free faces can set its gap. The melt's height is fixed by an assumed volume for each oxide, which the added thickness mostly repeats.", "note": "This is one small glass. Its step scatters from glass to glass by 0.6 to 1.2 V, depending on the layer, so only the mean of many is a prediction. A state's shares are as the DFT code divides it among the atoms, and another division would give other shares.", "zero_of_the_shifts": "The blank only adds HfO₂ to HfO₂, which should shift nothing, yet its vacuum step lies 0.26 ± 0.05 V from that of the stack with no layer, for an unknown cause. So the zero of these shifts is unsure by about that much, and those from the blank were mostly more negative than the measured ones.", "threshold_shift_of_all_cells_V": {"mean": -0.339, "standard_error": 0.061, "cells": 121, "mean_from_the_stack_with_no_layer": -0.083}, "r2SCAN": {"vacuum_step_hafnia_less_silica_eV": -1.702, "slab_gap_eV": 1.052, "highest_filled_state_shares": {"O": 0.95, "Si": 0.04, "Hf": 0.0, "Ce": 0.0, "In": 0.0}, "lowest_empty_state_shares": {"O": 0.04, "Si": 0.0, "Hf": 0.0, "Ce": 0.96, "In": 0.0}, "threshold_shift_V": 0.337, "largest_force_left_eV_per_angstrom": 0.117, "dopants": {"Ce": {"effective_coordination_number": 3.75, "oxygen_bond_angstrom": 2.151, "share_of_its_oxygens_on_Si": 0.33, "share_of_its_oxygens_on_Hf": 0.4}, "In": {"effective_coordination_number": 5.02, "oxygen_bond_angstrom": 2.149, "share_of_its_oxygens_on_Si": 0.48, "share_of_its_oxygens_on_Hf": 0.57}}, "Si_O_Si_bridges": 41, "oxygens_on_one_Si": 14, "O_O_bonds": 0}, "structure_from_the_learned_potentials": {"cell_angstrom": [10.5, 10.5, 29.0], "elements": "O O O O O Si Si O Si Si Si Si O O O O O O Si O O O Si O Si Si O Si Si O O O O O O Si O O O O Si O O O O Si Si Si O O O Si Si Si O O O O O O O Si O O O Si O O Si Si O O Hf O O O Hf Hf O O O O Hf O O Hf O O Hf O Hf O O O Hf O O O O O Hf Hf O O O O O O O Hf O O O O O O O Hf Hf Hf Hf O O O O O Hf O O Hf Hf O O Hf Hf O O Hf Hf O Hf Hf O O O Ce O In In O O In O O In Ce O Ce O O Ce O O O O O", "tags": "0001110111010010110000111011001110100011000101001010110000100111100011111221121121211121112222111222211222222112111211222111222222121121121112211111111111111111111111", "positions_angstrom": [[0.65, 7.372, 8.481], [7.923, 1.244, 8.71], [8.606, 9.774, 5.697], [0.307, 3.984, 12.493], [3.484, 9.581, 9.286], [7.19, 7.401, 9.802], [7.054, 9.508, 6.139], [6.88, 6.015, 10.718], [7.657, 2.889, 9.013], [6.252, 9.902, 11.39], [3.577, 5.791, 7.072], [4.288, 8.411, 10.058], [9.646, 9.429, 8.004], [1.666, 3.479, 5.145], [8.752, 7.829, 9.762], [0.365, 2.667, 7.243], [8.28, 3.539, 10.343], [5.65, 7.999, 9.384], [6.63, 6.561, 6.875], [2.725, 1.775, 6.766], [2.504, 6.864, 6.473], [7.392, 6.573, 8.319], [3.182, 9.834, 12.395], [2.565, 0.429, 11.326], [6.562, 0.158, 14.445], [6.426, 0.661, 8.447], [5.983, 0.308, 10.033], [7.907, 5.418, 16.831], [10.016, 9.482, 6.436], [9.395, 3.806, 5.372], [6.848, 4.146, 16.843], [7.383, 4.588, 12.668], [4.62, 9.262, 11.56], [0.58, 0.2, 6.253], [6.037, 3.095, 9.36], [1.262, 1.297, 7.256], [8.175, 3.65, 7.685], [7.003, 2.709, 5.446], [9.414, 5.65, 11.06], [4.063, 4.475, 10.518], [0.353, 3.848, 6.096], [1.536, 0.612, 8.685], [5.041, 6.431, 7.163], [3.664, 1.915, 9.565], [3.737, 4.37, 6.326], [0.324, 5.455, 11.796], [5.783, 1.675, 5.755], [3.136, 2.977, 5.761], [6.545, 0.166, 12.788], [4.432, 2.27, 5.028], [1.54, 5.474, 10.747], [7.929, 3.869, 6.098], [2.967, 5.604, 10.067], [2.794, 0.531, 9.704], [6.676, 9.743, 7.712], [6.801, 7.912, 5.97], [5.627, 1.62, 7.389], [6.175, 0.134, 5.313], [1.356, 4.07, 18.324], [0.434, 5.36, 6.713], [0.163, 8.031, 6.02], [10.122, 8.44, 9.247], [0.346, 9.008, 10.575], [6.112, 1.678, 14.906], [5.324, 3.979, 14.434], [0.928, 6.899, 6.926], [2.892, 5.455, 8.503], [7.207, 5.324, 5.988], [4.711, 2.952, 10.288], [7.991, 4.912, 11.202], [3.564, 7.049, 10.541], [8.98, 5.368, 18.101], [8.844, 0.38, 19.211], [1.623, 0.122, 21.959], [10.367, 8.228, 23.969], [2.867, 9.371, 18.622], [5.09, 4.319, 19.99], [3.37, 1.539, 22.443], [3.04, 4.092, 20.225], [0.015, 1.296, 20.272], [6.871, 0.169, 23.914], [3.563, 0.147, 13.716], [10.368, 6.788, 22.446], [10.351, 6.623, 20.124], [5.376, 0.435, 17.499], [5.277, 2.723, 16.838], [5.118, 7.902, 22.156], [1.713, 1.432, 18.264], [1.55, 10.307, 19.679], [3.584, 1.795, 15.967], [5.119, 9.375, 23.544], [8.63, 5.374, 21.96], [3.369, 0.17, 23.916], [8.616, 7.9, 22.158], [2.127, 3.057, 16.792], [5.206, 5.886, 18.937], [7.9, 9.249, 18.411], [6.865, 8.228, 23.972], [5.119, 2.654, 22.152], [6.871, 5.418, 23.915], [5.12, 4.125, 23.543], [1.645, 5.676, 19.665], [7.942, 10.299, 15.201], [10.372, 5.419, 23.919], [3.37, 5.42, 23.917], [3.37, 8.23, 23.97], [8.63, 0.122, 21.96], [1.622, 5.372, 21.96], [10.372, 0.168, 23.917], [8.695, 4.744, 20.053], [2.318, 8.362, 15.721], [8.62, 2.651, 22.157], [3.115, 6.866, 20.445], [10.498, 3.95, 20.365], [10.269, 9.309, 19.364], [1.619, 7.9, 22.159], [2.424, 6.596, 18.074], [9.745, 0.824, 15.366], [3.368, 6.79, 22.445], [6.867, 6.789, 22.446], [1.62, 9.375, 23.545], [3.198, 1.209, 20.349], [7.041, 1.026, 20.077], [10.49, 10.027, 14.1], [5.124, 0.126, 21.959], [10.371, 2.978, 23.967], [8.62, 9.374, 23.545], [6.868, 2.979, 23.968], [1.622, 2.651, 22.156], [1.622, 4.124, 23.544], [8.846, 7.526, 18.887], [3.372, 2.978, 23.969], [8.999, 2.41, 14.429], [1.548, 2.749, 19.858], [6.869, 1.541, 22.444], [9.299, 0.971, 17.41], [0.847, 2.275, 15.449], [8.623, 4.124, 23.544], [5.172, 0.515, 19.553], [4.282, 6.533, 14.393], [4.194, 7.633, 18.919], [10.371, 1.538, 22.443], [5.121, 5.375, 21.958], [5.384, 9.066, 19.555], [5.576, 9.521, 15.055], [3.879, 2.383, 13.656], [7.022, 3.828, 20.215], [7.322, 3.528, 14.457], [0.344, 8.629, 12.632], [7.091, 8.577, 11.238], [3.88, 4.148, 16.844], [3.133, 6.327, 16.125], [2.385, 8.517, 12.604], [0.337, 6.522, 13.028], [6.537, 8.966, 16.862], [4.887, 5.478, 12.893], [7.632, 6.691, 20.095], [0.036, 4.269, 14.513], [1.621, 4.833, 15.729], [5.03, 2.626, 18.803], [3.445, 9.829, 16.183], [3.141, 4.199, 13.122], [7.617, 7.034, 17.055], [4.665, 7.946, 16.966], [5.029, 2.528, 11.808], [8.609, 5.137, 15.383]]}, "structure_after_r2SCAN": {"cell_angstrom": [10.5, 10.5, 29.0], "elements": "O O O O O Si Si O Si Si Si Si O O O O O O Si O O O Si O Si Si O Si Si O O O O O O Si O O O O Si O O O O Si Si Si O O O Si Si Si O O O O O O O Si O O O Si O O Si Si O O Hf O O O Hf Hf O O O O Hf O O Hf O O Hf O Hf O O O Hf O O O O O Hf Hf O O O O O O O Hf O O O O O O O Hf Hf Hf Hf O O O O O Hf O O Hf Hf O O Hf Hf O O Hf Hf O Hf Hf O O O Ce O In In O O In O O In Ce O Ce O O Ce O O O O O", "tags": "0001110111010010110000111011001110100011000101001010110000100111100011111221121121211121112222111222211222222112111211222111222222121121121112211111111111111111111111", "positions_angstrom": [[0.65, 7.372, 8.481], [7.923, 1.244, 8.71], [8.606, 9.774, 5.697], [0.298, 3.837, 12.318], [3.46, 9.501, 9.293], [7.206, 7.389, 9.796], [7.054, 9.508, 6.139], [6.927, 5.968, 10.702], [7.679, 2.874, 9.001], [6.315, 9.855, 11.361], [3.577, 5.791, 7.072], [4.32, 8.366, 10.062], [9.646, 9.429, 8.004], [1.666, 3.479, 5.145], [8.763, 7.824, 9.744], [0.365, 2.667, 7.243], [8.351, 3.522, 10.303], [5.676, 7.994, 9.366], [6.63, 6.561, 6.875], [2.725, 1.775, 6.766], [2.504, 6.864, 6.473], [7.392, 6.573, 8.319], [3.238, 9.762, 12.365], [2.58, 0.358, 11.329], [6.89, 0.031, 14.378], [6.426, 0.661, 8.447], [6.013, 0.28, 10.029], [8.424, 5.2, 16.708], [10.016, 9.482, 6.436], [9.395, 3.806, 5.372], [7.324, 3.935, 16.638], [7.584, 4.569, 12.62], [4.681, 9.24, 11.532], [0.58, 0.2, 6.253], [6.062, 3.071, 9.361], [1.262, 1.297, 7.256], [8.175, 3.65, 7.685], [7.003, 2.709, 5.446], [9.503, 5.678, 10.973], [4.074, 4.381, 10.515], [0.353, 3.848, 6.096], [1.536, 0.612, 8.685], [5.041, 6.431, 7.163], [3.701, 1.824, 9.562], [3.737, 4.37, 6.326], [0.374, 5.345, 11.726], [5.783, 1.675, 5.755], [3.136, 2.977, 5.761], [6.724, 0.127, 12.729], [4.432, 2.27, 5.028], [1.613, 5.406, 10.723], [7.929, 3.869, 6.098], [3.029, 5.555, 10.06], [2.787, 0.463, 9.704], [6.676, 9.743, 7.712], [6.801, 7.912, 5.97], [5.627, 1.62, 7.389], [6.175, 0.134, 5.313], [2.015, 3.728, 18.283], [0.434, 5.36, 6.713], [0.163, 8.031, 6.02], [10.13, 8.436, 9.238], [0.367, 8.978, 10.572], [6.534, 1.562, 14.878], [5.69, 3.829, 14.175], [0.928, 6.899, 6.926], [2.892, 5.455, 8.503], [7.207, 5.324, 5.988], [4.738, 2.865, 10.275], [8.104, 4.906, 11.131], [3.674, 6.964, 10.553], [9.492, 5.087, 17.98], [9.447, 0.062, 19.177], [2.291, -0.21, 21.865], [11.035, 7.895, 23.875], [3.357, 8.994, 18.45], [5.736, 4.07, 19.912], [4.038, 1.206, 22.349], [3.697, 3.773, 20.156], [0.655, 0.956, 20.199], [7.54, -0.164, 23.82], [3.689, 0.006, 13.7], [11.036, 6.455, 22.352], [10.956, 6.269, 20.007], [6.148, 0.251, 17.461], [5.814, 2.348, 16.804], [5.787, 7.569, 22.062], [2.276, 1.093, 18.195], [2.15, 9.951, 19.599], [4.086, 1.343, 16.049], [5.788, 9.043, 23.45], [9.298, 5.041, 21.866], [4.037, -0.163, 23.822], [9.284, 7.567, 22.064], [2.588, 2.642, 16.728], [5.815, 5.572, 18.76], [8.475, 8.975, 18.354], [7.534, 7.895, 23.878], [5.787, 2.321, 22.058], [7.539, 5.086, 23.821], [5.788, 3.792, 23.449], [2.284, 5.34, 19.601], [8.282, 10.133, 15.11], [11.04, 5.086, 23.825], [4.038, 5.088, 23.823], [4.038, 7.897, 23.876], [9.299, -0.211, 21.866], [2.29, 5.04, 21.866], [11.04, -0.165, 23.823], [9.367, 4.453, 19.95], [2.669, 7.897, 15.65], [9.288, 2.318, 22.063], [3.784, 6.535, 20.345], [11.153, 3.626, 20.292], [10.853, 8.984, 19.288], [2.287, 7.568, 22.065], [3.048, 6.242, 17.989], [10.114, 0.653, 15.315], [4.036, 6.457, 22.351], [7.535, 6.456, 22.352], [2.288, 9.042, 23.451], [3.838, 0.862, 20.242], [7.678, 0.74, 20.066], [10.812, 9.81, 14.1], [5.792, -0.206, 21.865], [11.04, 2.645, 23.873], [9.288, 9.041, 23.451], [7.536, 2.647, 23.874], [2.29, 2.318, 22.061], [2.29, 3.791, 23.45], [9.413, 7.236, 18.785], [4.04, 2.646, 23.875], [9.394, 2.273, 14.442], [2.203, 2.413, 19.798], [7.537, 1.208, 22.35], [9.832, 0.718, 17.369], [1.359, 1.953, 15.297], [9.291, 3.792, 23.45], [5.817, 0.266, 19.499], [4.59, 6.333, 14.246], [4.778, 7.312, 18.762], [11.039, 1.205, 22.349], [5.789, 5.042, 21.864], [5.904, 8.815, 19.374], [5.9, 9.405, 14.968], [4.172, 2.217, 13.766], [7.673, 3.567, 20.093], [7.737, 3.463, 14.374], [0.47, 8.441, 12.579], [7.108, 8.502, 11.234], [4.336, 3.741, 16.543], [3.591, 5.906, 16.024], [2.504, 8.403, 12.532], [0.498, 6.342, 12.997], [7.047, 8.809, 16.791], [5.135, 5.257, 12.737], [8.237, 6.412, 20.039], [0.584, 4.021, 14.368], [1.963, 4.527, 15.792], [5.616, 2.367, 18.762], [3.808, 9.388, 16.01], [3.193, 3.917, 13.309], [8.144, 6.815, 16.969], [5.209, 7.692, 16.807], [5.108, 2.476, 11.785], [9.15, 4.957, 15.266]]}, "run_times": ["melt and quench of 2 cells with the learned potential PET-MAD, 64 runs (166 atoms): 2,064 to 6,425 s each on 4 vCPUs (AMD EPYC, Intel Xeon).", "r²SCAN relaxation, 127 runs (166 atoms): 439 to 4,465 s each on 16 vCPUs (AMD EPYC, Intel Xeon).", "HSE06 single point, 4 runs (166 atoms): 802 to 1,595 s each on 16 vCPUs (AMD EPYC, Intel Xeon).", "r²SCAN relaxation, with no result as it passed its time limit: 21,604 s on 16 vCPUs (AMD EPYC)."]}